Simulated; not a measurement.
{"formula": "Ti5CrRh4", "space_group": "P4/mmm", "property": "orbital make-up of the electronic states", "method": {"name": "r²SCAN, with Löwdin's projections of the states", "program": "our DFT code", "known_error": "In our tests on 61 crystals, our DFT code and VASP agreed within 0.05 eV on a centre and 1 point on a share nine times in ten, but another choice of orbitals often changes a share by 10 to 60% of itself, and typically moves a centre by 0.1 eV, or by 0.3 for an early metal's d and 0.7 for a metal's p."}, "notes": ["Our DFT code projects the states on free atoms' orbitals, made orthogonal by Löwdin's method, and our own script averages over energy, so counts and shares are approximate.", "A shell's centre is the mean energy of the middle 80% of its filled states, over all its element's atoms, and its marks are the means around their 10% and 90% points. Its count includes its share of the bonds, so a formally empty shell has one too.", "Energies are from the Fermi level, and states are counted down to −12 eV, or −17 for Ti 3d and Cr 3d. A shell may have gaps between its marks, so its centre is a mean and needn't be a level. Weight in a distant band can pull a mark far out, and the centre too.", "Densities of states are of both spins, and are converged to about 5%, except beside narrow peaks and in dips. Those at the Fermi level are averaged over about 0.1 eV, so beside a steep edge they take in its tail.", "The rest of the states lies in shells that aren't named, such as most elements' outer s, or in no orbital, as between the atoms. Most metals' empty p shells aren't projected on, so their neighbours' counts and shares take in part of that weight.", "The remaining notes are on the crystal's structure and ground state.", "r²SCAN puts the magnetic metals Cr, Fe and Co too low in energy beside many of their compounds, so one that has been made can seem unstable, most of all where that element is among its competing phases.", "r²SCAN can give a metal moments that are too large, or that the real one lacks, and can choose the wrong order."], "caution": "The crystal's structure or ground state is in some doubt; see the notes after the results.", "values": {"filled_shells": {"Ti 3d": {"electrons_per_atom": 2.8, "centre_eV": -2.56, "lower_mark_eV": -4.9, "upper_mark_eV": -0.4}, "Cr 3d": {"electrons_per_atom": 5.3, "centre_eV": -1.52, "lower_mark_eV": -3.0, "upper_mark_eV": -0.5}, "Rh 4d": {"electrons_per_atom": 8.3, "centre_eV": -3.67, "lower_mark_eV": -5.0, "upper_mark_eV": -2.0}}, "states_at_the_fermi_level_per_eV_per_atom": 0.86, "mean_states_per_eV_per_atom_in_ranges_from_the_fermi_level": {"−1.5 to 0 eV": 0.69, "−0.3 to 0 eV": 0.72, "0 to 0.3 eV": 1.21, "0 to 1.5 eV": 1.5}, "shares_at_the_fermi_level_percent": {"Ti 3d": 53, "Rh 4d": 30, "Cr 3d": 7, "the rest": 10}, "states_at_the_fermi_level_per_eV_per_atom_of_its_element": {"Ti 3d": 0.91, "Cr 3d": 0.62, "Rh 4d": 0.63}}, "structure": {"cell": {"a": 3.094, "c": 15.201}, "sites": [["Ti", "1a", 0, 0, 0], ["Ti", "2g", 0, 0, 0.201], ["Ti", "2g", 0, 0, 0.4053], ["Cr", "1d", 0.5, 0.5, 0.5], ["Rh", "2h", 0.5, 0.5, 0.1004], ["Rh", "2h", 0.5, 0.5, 0.2979]], "relaxed_in": "r²SCAN", "starting_structure": "a calculated one from the Alexandria database"}, "ground_state": {"method": "r²SCAN", "program": "our DFT code", "energy_above_hull_meV_per_atom": 35, "magnetic_order": "antiferromagnetic", "kind_of_order_is_decided_in_this_method": false}, "notes_on_the_results": {"notes": ["Within 1.5 eV of the Fermi level the density of states, per eV and atom and averaged over about 0.1 eV, is highest (1.89) at +1.00 eV. Within 1.5 eV of the Fermi level it is lowest (0.57) at −0.35 eV.", "The remaining notes are on the crystal's structure and ground state.", "The magnetic order is undecided, since the lowest states are too close to rank with confidence."]}, "run_times": {"this_property": ["Our DFT code, r²SCAN single point with density of states (20 atoms, 363 k-points, 1,323-point k-mesh for the density of states, spin-polarised): 2.3 min on 16 vCPUs (AMD EPYC)."]}}